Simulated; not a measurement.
{"what": "The passage of one K atom through monolayer h-BN with a four-atom hole (one N and its three neighbours).", "series": ["Metals through monolayer h-BN with a four-atom hole (one N and its three neighbours) (the metal changes)", "K through openings in monolayer h-BN (the opening changes)"], "method": "Plane-wave PAW DFT in our DFT code, with a smooth cutoff about 510 eV, Gaussian smearing of 0.01 eV, a dipole correction and a search for lower electronic states at each minimum and top. Structures, and every value that names no other method, are from r²SCAN+rVV10 on Γ alone, at its own lattice constant. The values of HSE06+rVV10, rev-vdW-DF2, RPBE are single points at those structures, and not their own minima or saddles. HSE06's rVV10 has our DFT code's own fitted damping. RPBE has no dispersion. The periodic cell is neutral, with one guest, and the sheet free-standing, with no substrate, metal film or field. Energies are static, with no zero-point or thermal terms, and with collinear spin and no spin–orbit coupling.", "search": "The learned potential PET-MAD-S 1.6 proposed the structures: it dropped the atom on up to ten spots of each face (or of one, where they're alike) and put it at 16 random places in the sheet, all within 3.1 Å of the defect's middle, and relaxed 4 ways through, of which 1 had its minima relaxed in DFT. The minima and tops given here were then relaxed in r²SCAN+rVV10, with every atom free and the cell fixed, the tops by a climbing elastic band. The atom was also dropped into the widest channel in r²SCAN+rVV10 itself. The path is the lowest over all those hops, which may be joined through copies by symmetry. Hops that looked far lower than the highest weren't climbed. No path was tried on which the atom stays behind in place of one of the sheet's, so a lower route may exist.", "lab_check": "The barriers are unchecked, as we found no measured one for a metal's passage through a known opening. Against related measurements, mostly on supported sheets or bulk crystals, r²SCAN+rVV10 missed two of our marks. Taking a top under the free atom's energy plus 0.3 eV as passable, it gave 4 of 5 reported outcomes (3 of them inferred with DFT's help), but not the only one that was blocked, Au at bilayer silica. For K on graphene it gave a binding 46% (0.46 eV) stronger, and a height just over 7% lower, than those on graphite, against marks of 25% and 7%. It met our marks on 6 bond lengths in graphene's holes (1.2% off on average; 4 are EXAFS fits of N-doped carbon powders) and on adatoms' sites and magnetism (5 of 6 right, but not Co's site).", "known_errors": "The search can miss a lower path or minimum. A second one, with other random starts and twice the effort, moved 5 of 58 random cases' barriers by over 0.1 eV: one down by 0.4 eV (53%), and four up by 8 to 14%. Another learned potential led DFT to a barrier over 0.1 eV lower in 2 of 27 (by 4 to 5%), and to such a deeper minimum in 1 of 28 (by 7% of its binding). Cells about twice as large moved 10 barriers by 0.05 eV on average (1.5% of their mean, but 45% of the smallest), and their binding energies by up to 7%, though the cases that depend most on the k-mesh weren't among them. In 4 cases VASP, on the same structures, differed by up to 0.02 eV in the barrier (at most 8%) and up to 0.13 eV in the binding energy (29% of that one).", "definitions": "A minimum counts if the guest has pulled none of the sheet's atoms from its place and lies within 3.9 Å of the defect's axis, or else only where no other was found. A landing is the lowest such one that an atom dropped from that side relaxed into, which can lie within the sheet, or at which the proposed paths stopped at over 0.5 Å from the middle on that side, if the way from there has the same top. A barrier is the path's top over that landing, so it leaves out the energy to get away again afterwards. The binding energy is the free atom's and the empty sheet's, less that of the deepest minimum that counts, which needn't lie on the path. A height is over the sheet's middle plane, as that lies about the atom. The solid metal is bcc K.", "empty_sheet": {"cell": "B33N35", "unstrained_lattice_constant_A": 2.499, "faces_are_alike": true, "widest_straight_channel_radius_to_the_nuclei_A": 2.3, "buckling_A": 0.0, "cell_moment_muB": {"r²SCAN+rVV10": 0.0, "HSE06+rVV10": 0.0, "rev-vdW-DF2": 0.0, "RPBE": 0.0}, "highest_filled_and_lowest_empty_level_from_the_upper_vacuum_eV": {"r²SCAN+rVV10": [-5.93, -3.62], "HSE06+rVV10": [-6.51, -3.04]}, "about": "This is the lowest form that was found from starts near the plain cut. One whose atoms have hopped to other sites could be lower.", "largest_move_as_the_opening_relaxed_A": 0.48}, "free_atom_moment_muB": {"r²SCAN+rVV10": 1.0, "HSE06+rVV10": 1.0, "rev-vdW-DF2": 1.0, "RPBE": 1.0}, "outcome": "In r²SCAN+rVV10 the opening holds the atom 4.5 eV more tightly than the perfect sheet does, so getting away costs more than passing.", "energies": {"barrier_from_above_eV": {"r²SCAN+rVV10": 0.42, "HSE06+rVV10": 0.43, "rev-vdW-DF2": 0.55, "RPBE": 0.71}, "binding_energy_eV": {"r²SCAN+rVV10": 4.65, "HSE06+rVV10": 4.16, "rev-vdW-DF2": 3.54, "RPBE": 2.79}, "top_over_the_free_atom_eV": {"r²SCAN+rVV10": -4.23, "HSE06+rVV10": -3.73, "rev-vdW-DF2": -2.99, "RPBE": -2.08}, "deepest_minimum_over_the_solid_metal_eV": {"r²SCAN+rVV10": -3.73}, "top_over_the_solid_metal_eV": {"r²SCAN+rVV10": -3.31}, "deepest_minimum_over_an_adatom_on_the_perfect_sheet_eV": {"r²SCAN+rVV10": -4.45, "HSE06+rVV10": -3.97, "rev-vdW-DF2": -3.32, "RPBE": -2.86}, "top_over_an_adatom_on_the_perfect_sheet_eV": {"r²SCAN+rVV10": -4.04, "HSE06+rVV10": -3.54, "rev-vdW-DF2": -2.77, "RPBE": -2.16}}, "agreement": {"barrier_from_above": "The 4 functionals span 0.29 eV (69% of r²SCAN+rVV10's value), and agree on the sign.", "binding_energy": "The 4 functionals span 1.86 eV (40% of r²SCAN+rVV10's value), and agree on the sign.", "top_over_the_free_atom": "The 4 functionals span 2.15 eV (51% of r²SCAN+rVV10's value), and agree on the sign."}, "rates": {"about": "log₁₀ of the passages a second of an atom at the upper landing, by Arrhenius's law with an assumed, and not calculated, attempt frequency of 10¹³ per second. It leaves out getting away on the far side, and the atom's leaving by easier ways.", "at_100_C": {"r²SCAN+rVV10": 7.3, "HSE06+rVV10": 7.2, "rev-vdW-DF2": 5.6, "RPBE": 3.4, "spread_in_decades": 3.9}, "at_400_C": {"r²SCAN+rVV10": 9.9, "HSE06+rVV10": 9.8, "rev-vdW-DF2": 8.9, "RPBE": 7.7, "spread_in_decades": 2.2}}, "landing_from_above": {"height_A": 1.33, "nearest_neighbours_A": {"N": [2.75, 2.77, 2.81, 2.82, 2.91], "B": [3.06, 3.08]}, "guest_hirshfeld_moment_muB": 0.0, "guest_bader_charge_e": 0.88, "largest_move_of_a_sheet_atom_A": 0.54, "cell_moment_muB": {"r²SCAN+rVV10": 1.0, "HSE06+rVV10": 1.0, "rev-vdW-DF2": 1.0, "RPBE": 1.0}, "highest_filled_and_lowest_empty_level_from_the_upper_vacuum_eV": {"r²SCAN+rVV10": [-5.4, -4.68], "HSE06+rVV10": [-5.97, -4.38]}}, "top_of_the_path": {"height_A": -0.03, "nearest_neighbours_A": {"N": [2.54, 2.54, 2.62, 2.62, 2.63, 2.63], "B": [2.83, 2.83, 2.9]}, "guest_hirshfeld_moment_muB": 0.01, "guest_bader_charge_e": 0.85, "largest_move_of_a_sheet_atom_A": 0.54, "cell_moment_muB": {"r²SCAN+rVV10": 1.0, "HSE06+rVV10": 1.0, "rev-vdW-DF2": 1.0, "RPBE": 1.0}, "highest_filled_and_lowest_empty_level_from_the_upper_vacuum_eV": {"r²SCAN+rVV10": [-5.95, -5.32], "HSE06+rVV10": [-6.41, -5.05]}, "energy_of_bending_the_sheet_alone_eV": 0.27}, "path": {"about": "From above to below, in r²SCAN+rVV10. Energies count from the landing from above, and the images' include the smearing's entropy.", "steps": [{"minimum_eV": 0.0, "height_A": 1.33, "nearest_neighbours_A": {"N": [2.75, 2.77, 2.81, 2.82, 2.91], "B": [3.06, 3.08]}}, {"hop": "climbed", "top_eV": 0.42, "images_height_A": [1.33, 1.29, -0.03, -1.31, -1.33], "images_eV": [0.0, 0.04, 0.42, 0.0, 0.0], "images_cell_moment_muB": [1.0, 1.0, 1.0, 1.0, 1.0]}, {"minimum_eV": 0.0, "height_A": -1.33, "nearest_neighbours_A": {"N": [2.75, 2.77, 2.81, 2.82, 2.91], "B": [3.06, 3.08]}}], "crosses_this_far_from_the_axis_A": 0.0}, "structures": {"about": "Cartesian positions in Å, from r²SCAN+rVV10, of the guest and of 24 of the sheet's atoms about its way.", "cell": [[14.996, 0.0, 0.0], [-7.498, 12.987, 0.0], [0.0, 0.0, 14.0]], "empty": ["B -2.51 2.80 0.00", "N -1.40 1.83 0.00", "B 1.17 -3.57 0.00", "N 2.45 -4.28 0.00", "N 0.89 -2.13 0.00", "N 2.29 0.29 0.00", "B 0.00 2.41 0.00", "N 1.40 1.83 0.00", "N 0.00 4.07 0.00", "B 2.09 -1.20 0.00", "N 3.52 -2.03 0.00", "B 3.68 0.77 0.00", "B 2.51 2.80 0.00", "N 3.78 2.18 0.00", "N -4.93 0.02 0.00", "N -2.45 -4.28 0.00", "N -3.52 -2.03 0.00", "B -3.68 0.77 0.00", "N -2.29 0.29 0.00", "N -3.78 2.18 0.00", "B -1.17 -3.57 0.00", "N 0.00 -4.37 0.00", "B -2.09 -1.20 0.00", "N -0.89 -2.12 0.00"], "landing_from_above": ["K -0.11 0.06 1.44", "B -2.49 2.87 0.00", "N -1.27 2.18 0.14", "B 1.23 -3.63 0.10", "N 2.49 -4.34 0.05", "N 1.29 -2.23 0.33", "N 2.57 -0.01 0.07", "B -0.02 2.82 0.10", "N 1.28 2.22 0.32", "N 0.00 4.31 0.03", "B 2.43 -1.41 0.11", "N 3.72 -2.15 0.05", "B 3.75 0.75 -0.03", "B 2.51 2.89 0.06", "N 3.76 2.18 -0.07", "N -5.00 0.00 -0.05", "N -2.50 -4.34 0.05", "N -3.73 -2.16 0.04", "B -3.72 0.73 -0.03", "N -2.52 0.02 0.06", "N -3.76 2.17 -0.06", "B -1.24 -3.63 0.09", "N 0.00 -4.35 -0.01", "B -2.45 -1.38 0.08", "N -1.31 -2.24 0.31"], "top_of_the_path": ["K 0.00 -0.03 0.01", "B -2.53 2.89 0.03", "N -1.28 2.26 0.24", "B 1.24 -3.61 0.17", "N 2.50 -4.34 0.10", "N 1.29 -2.21 0.19", "N 2.60 -0.05 -0.27", "B 0.00 2.87 0.12", "N 1.28 2.26 0.24", "N 0.00 4.34 0.09", "B 2.45 -1.45 0.00", "N 3.75 -2.17 -0.04", "B 3.77 0.73 -0.15", "B 2.53 2.89 0.03", "N 3.77 2.17 -0.09", "N -5.01 0.00 -0.16", "N -2.50 -4.34 0.11", "N -3.75 -2.17 -0.04", "B -3.77 0.73 -0.16", "N -2.60 -0.05 -0.27", "N -3.77 2.17 -0.09", "B -1.24 -3.61 0.17", "N 0.00 -4.35 0.18", "B -2.45 -1.45 0.00", "N -1.29 -2.21 0.19"]}, "run_times": ["relaxation with r²SCAN+rVV10 in our DFT code (2 atoms): 4 s on 8 vCPUs (AMD EPYC).", "starting structures, relaxed by the learned potential PET-MAD-S 1.6 (68 atoms): 63 s on 4 vCPUs (AMD EPYC).", "r²SCAN+rVV10 relaxations in our DFT code, with searches for lower electronic states, 21 runs (68 to 69 atoms): 26 to 330 s each on 16 vCPUs (AMD EPYC).", "a search for resting places and paths, by the learned potential PET-MAD-S 1.6 (69 atoms): 482 s on 8 vCPUs (AMD EPYC).", "r²SCAN+rVV10 climbing elastic band in our DFT code, with a search for lower electronic states at its top (69 atoms): 798 s on 16 vCPUs (AMD EPYC).", "single points in our DFT code, with searches for lower electronic states, by r²SCAN+rVV10, rev-vdW-DF2, RPBE, 4 runs (1 to 69 atoms): 54 to 364 s each on 16 vCPUs (AMD EPYC).", "HSE06+rVV10 single point in our DFT code, started from r²SCAN+rVV10's, with searches for lower electronic states, 4 runs (1 to 69 atoms): 12 to 36 s each on one H200.", "single points in our DFT code, with searches for lower electronic states, by r²SCAN+rVV10 (68 atoms): 129 s on 16 vCPUs (AMD EPYC).", "r²SCAN+rVV10 relaxation of the solid metal in our DFT code (1 atoms): 16 s on 8 vCPUs (AMD EPYC)."]}